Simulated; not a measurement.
{"formula": "Ca2AgSi2", "space_group": "C2/m", "property": "orbital make-up of the electronic states", "method": {"name": "r²SCAN, with Löwdin's projections of the states", "program": "our DFT code", "known_error": "In our tests on 61 crystals, our DFT code and VASP agreed within 0.05 eV on a centre and 1 point on a share nine times in ten, but another choice of orbitals often changes a share by 10 to 60% of itself, and typically moves a centre by 0.1 eV, or by 0.3 for an early metal's d and 0.7 for a metal's p."}, "notes": ["Our DFT code projects the states on free atoms' orbitals, made orthogonal by Löwdin's method, and our own script averages over energy, so counts and shares are approximate.", "A shell's centre is the mean energy of the middle 80% of its filled states, over all its element's atoms, and its marks are the means around their 10% and 90% points. Its count includes its share of the bonds, so a formally empty shell has one too.", "Energies are from the Fermi level, and states are counted down to −12 eV, or −17 for Si 3p. A shell may have gaps between its marks, so its centre is a mean and needn't be a level. Weight in a distant band can pull a mark far out, and the centre too.", "Densities of states are of both spins, and are converged to about 5%, except beside narrow peaks and in dips. Those at the Fermi level are averaged over about 0.1 eV, so beside a steep edge they take in its tail.", "The rest of the states lies in shells that aren't named, such as most elements' outer s, or in no orbital, as between the atoms. Most metals' empty p shells aren't projected on, so their neighbours' counts and shares take in part of that weight.", "The empty d shell of Ca is projected on for the shares, and not for the counts.", "The d shell of Ca is wide enough to take in part of the neighbours' states, so its weight at the Fermi level can be too high."], "values": {"filled_shells": {"Ag 4d": {"electrons_per_atom": 9.8, "centre_eV": -5.3, "lower_mark_eV": -6.0, "upper_mark_eV": -4.4}, "Si 3p": {"electrons_per_atom": 3.7, "centre_eV": -2.29, "lower_mark_eV": -5.7, "upper_mark_eV": -0.5}}, "states_at_the_fermi_level_per_eV_per_atom": 0.31, "mean_states_per_eV_per_atom_in_ranges_from_the_fermi_level": {"−1.5 to 0 eV": 0.48, "−0.3 to 0 eV": 0.35, "0 to 0.3 eV": 0.26, "0 to 1.5 eV": 0.36}, "shares_at_the_fermi_level_percent": {"Si 3p": 54, "Ca 3d": 31, "Ag 4d": 4, "the rest": 10}, "states_at_the_fermi_level_per_eV_per_atom_of_its_element": {"Ca 3d": 0.24, "Ag 4d": 0.066, "Si 3p": 0.42}}, "structure": {"cell": {"a": 10.705, "b": 4.433, "c": 10.592, "beta": 118.67}, "sites": [["Ca", "4i", 0.0162, 0, 0.3279], ["Ca", "4i", 0.1898, 0, 0.106], ["Ag", "4i", 0.2692, 0, 0.6495], ["Si", "4i", 0.3744, 0, 0.4398], ["Si", "4i", 0.4862, 0, 0.1067]], "relaxed_in": "r²SCAN", "starting_structure": "a calculated one from the Alexandria database"}, "ground_state": {"method": "r²SCAN", "program": "our DFT code", "energy_above_hull_meV_per_atom": 12, "magnetic_order": "none"}, "notes_on_the_results": {"notes": ["Within 1.5 eV of the Fermi level the density of states, per eV and atom and averaged over about 0.1 eV, is highest (0.73) at +1.15 eV. Within 1.5 eV of the Fermi level it is lowest (0.15) at +0.65 eV."]}, "run_times": {"this_property": ["Our DFT code, r²SCAN single point with density of states, 2 runs (10 atoms, 9×9×9 k-mesh, 17×17×17 k-mesh for the density of states): 76 to 84 s each on 16 vCPUs (AMD EPYC).", "Of these, the runs added for the analysis of the shells (methods run: r²SCAN) used 20 vCPU-minutes.", "Of these, the runs added for the analysis of the Fermi level (methods run: r²SCAN) used 22 vCPU-minutes.", "A calculation may also rest on runs that weren't added for it."]}}